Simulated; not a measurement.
{"formula": "NiSb(PO4)2", "space_group": "P2_1/m", "property": "magnetic ground state among collinear orders", "method": {"name": "r²SCAN+U (U = 2.4 eV on Ni)", "program": "dft", "known_error": "On oxides and halides with a U in our tests, it told rightly whether a magnet has a net moment or is an antiferromagnet in 158 of 184, missed measured ordered moments by 0.3 μB on average, and gave an order to 10 of 11 that really have none. Its competing phases and elements may have used any of our builds. Put on one zero, their energies agreed within 0.13 meV per atom in nine of ten, but about one magnetic run in fifty ended in another state."}, "notes": ["The moments are spins alone, and a site's is that within a sphere whose radius is about 0.4 of its atom's shortest bond.", "A label such as O1 counts that element's sites, in the structure's order.", "The values with spin–orbit coupling rest on a further run, with no atom moved and the spins started along c. All the others leave it out.", "In our tests on oxides of divalent Mn or Ni, the gap in r²SCAN with a U was mostly too narrow, by up to 1.8 eV."], "caution": "Some of these results are doubtful; see the notes after them.", "structure": {"cell": {"a": 4.794, "b": 6.113, "c": 9.815, "beta": 93.14}, "sites": [["Ni", "2e", 0.0892, 0.25, 0.2261], ["Sb", "2e", 0.4214, 0.25, 0.714], ["P", "2e", 0.6506, 0.25, 0.4112], ["P", "2e", 0.8763, 0.25, 0.9106], ["O", "2e", 0.1883, 0.25, 0.882], ["O", "2e", 0.3372, 0.25, 0.392], ["O", "2e", 0.7348, 0.25, 0.5646], ["O", "2e", 0.8418, 0.25, 0.0607], ["O", "4f", 0.282, 0.5552, 0.1668], ["O", "4f", 0.209, 0.5553, 0.6627]], "relaxed_in": "r²SCAN+U (U = 2.4 eV on Ni)", "starting_structure": "a calculated one from the Materials Project"}, "values": {"magnetic_order": "antiferromagnetic", "kind_of_order_is_decided_in_this_method": true, "net_moment_μB_per_formula_unit": 0.0, "site_moments_μB": {"Ni": [1.72, -1.72], "Sb": [0.11, -0.11], "O1": [0.05, -0.05], "O3": [0.09, -0.09], "O5": [0.04, -0.04, 0.0], "O6": [0.07, -0.07]}, "with_spin_orbit": {"sizes_of_spin_moments_μB": {"Ni": 1.71}}, "without_it_on_the_same_k_points": {"sizes_of_spin_moments_μB": {"Ni": 1.72}}, "list_of_orders": [{"order": "the ground state's order (spins opposed in all of the Ni–Ni pairs at 4.80 Å, half at 5.42 Å and half at 6.28 Å)", "energy_meV_per_magnetic_atom": -27}, {"order": "spins opposed in all of the Ni–Ni pairs at 4.80 Å, all at 5.42 Å and all at 6.28 Å", "energy_meV_per_magnetic_atom": -4.0}, {"order": "spins opposed in all of the Ni–Ni pairs at 4.80 Å, none at 5.42 Å and all at 6.28 Å", "energy_meV_per_magnetic_atom": -2.1}, {"order": "spins opposed in none of the Ni–Ni pairs at 4.80 Å, half at 5.42 Å and half at 6.28 Å", "energy_meV_per_magnetic_atom": -1.9}, {"order": "parallel spins", "energy_meV_per_magnetic_atom": 0}]}, "ground_state": {"method": "r²SCAN+U", "program": "dft", "energy_above_hull_meV_per_atom": 118}, "notes_on_the_results": {"notes": ["By their coarse meshes of k-points, the list's energies can be several meV off.", "Spins are opposed in all of the Ni–Ni pairs at 4.79 Å and in half at 5.42 Å. The spins form (112) layers 1.2 to 1.7 Å apart, two up and two down.", "This is the lowest state found from 11 collinear starts. The list's distances and energies, per Ni, are from rougher runs with fewer k-points, on the structure relaxed from parallel spins. With the two compared states relaxed and with the full k-points, this state lies 29 meV per Ni below parallel spins. The list leaves out further states, from −1.6 up. In the list, the states at −4.0, −2.1, −1.9 and 0 are metals.", "In its magnetic order, a distortion strains the crystal by up to 0.2% and shifts atoms by up to 0.03 Å, which is averaged out in the structure that is given.", "The electrons with a U may settle in several states, and this is the lowest that a search found in this cell."]}}